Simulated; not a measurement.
{"material": "amorphous Si₇₁H₁₆N₁₃ at 2.346 g/cm³", "family": "covalent amorphous films", "design": {"base": "Si", "second": "N", "second_percent": 13, "third": "H", "third_percent": 16, "fourth": null, "fourth_percent": 0, "packing": 99}, "nominal_atomic_percent": {"H": 16.0, "N": 13.0, "Si": 71.0}, "method": "One cell of this glass, which learned potentials quenched from the melt and DFT then relaxed. One cell's values scatter about the glass's. Springs hindered gas molecules from forming while it was hot, and where there is Si they also hinder any O from bonding to C or H. The density is an input. So fast a quench leaves far more dangling bonds than a real film has, and the composition may really crystallise or unmix. VASP then calculated the cells in r²SCAN+rVV10 at one k-point, without spin. A cell counts as relaxed if no force is over 0.15 eV/Å. A learned potential proposes how the ions follow a strain or a field, and directions in which it slides are pinned. That can leave one cell's modulus a fifth too high. The moduli are Voigt's averages, an upper bound. Neighbours are counted within 0.4 Å of the sum of their covalent radii but not across four-membered rings, and their means are over the atoms other than hydrogen. The mean bond length averages each kind of bond's median, and leaves out bonds to hydrogen. The formation energy is from the elements' crystals and molecules, whose runs had their own cutoff and k-meshes, with no correction. The electrons' responses are plain r²SCAN's. The spectrum is of independent electrons on a finer mesh, with the empty bands raised by HSE06's shift. The index is at 633 nm, from ε∞ in a finite field, with that spectrum's dispersion. A defect's absorption can pull a cell's index below √ε∞.", "check_against_measurements": {"summary": "Against measurements on deposited films, at their measured densities, this method's mean error, and its root-mean-square error in a change, were: Young's modulus 15% high and 31% (9 cases, and 4 with no value); index 31% high and 76% (10 cases, and 7 with no value); dielectric constant κ 4% low and 23% (13 cases, and 1 with no value). Over amorphous materials of all sorts, they were 1% high and 2% for 50 bond lengths, and 1% high and 13% for 53 coordination numbers. The index did no better than predicting no change. No formation energy or thermal conductivity was compared.", "properties": {"Young's modulus": {"bar": "missed, with an error in a change of 31%, against a bar of 22% and 143% for predicting no change", "least_change_taken_as_resolved": "37%"}, "dielectric constant κ": {"bar": "missed, with an error in a change of 23%, against a bar of 15% and 40% for predicting no change", "least_change_taken_as_resolved": "27%"}, "mean bond length": {"bar": "missed, with an error in a change of 2.7% among films, against a bar of 2% and 22% for predicting no change", "least_change_taken_as_resolved": "4%"}, "mean coordination number": {"bar": "missed, with an error in a change of 13% (15% among films), against a bar of 10% and 69% for predicting no change", "least_change_taken_as_resolved": "17%"}}, "failed": {"refractive index": "an error in a change of 76%, against a bar of 3.5% and 18% for predicting no change"}}, "atoms_in_the_cell": {"H": 18, "N": 14, "Si": 79}, "density_g_per_cm3": 2.346, "youngs_modulus_gpa": 107.144, "mean_coordination": 3.828, "mean_bond_length_angstrom": 2.205, "formation_energy_ev_per_atom": 0.003, "pressure_gpa": 1.339, "bulk_modulus_gpa": 74.516, "shear_modulus_gpa": 42.505, "failures": [], "structure_from_the_learned_potential": {"cubic_cell_side_angstrom": 11.986, "positions_angstrom": {"H": [[8.546, 3.342, 10.015], [7.8, 6.327, 10.556], [8.827, 5.055, 11.811], [6.259, 7.194, 0.164], [9.478, 2.654, 0.201], [7.365, 1.536, 10.106], [5.997, 6.673, 3.822], [3.355, 6.769, 8.26], [0.898, 8.75, 9.799], [8.048, 7.296, 4.809], [4.845, 0.216, 7.243], [4.162, 5.368, 4.628], [7.184, 4.237, 5.843], [7.39, 3.776, 11.789], [4.604, 1.271, 4.786], [5.895, 11.752, 11.247], [9.446, 5.477, 9.525], [4.327, 7.018, 6.086]], "N": [[5.17, 4.706, 7.572], [4.824, 10.936, 3.938], [3.832, 0.841, 2.192], [7.38, 6.639, 7.993], [5.167, 7.31, 6.584], [5.069, 4.859, 0.357], [6.654, 2.414, 7.702], [5.345, 6.113, 9.91], [5.708, 2.083, 0.549], [6.694, 0.109, 2.251], [6.903, 5.188, 5.612], [5.444, 3.313, 10.035], [2.982, 4.549, 9.424], [4.624, 10.438, 1.06]], "Si": [[8.996, 7.287, 7.696], [10.363, 1.453, 0.348], [7.675, 7.714, 1.39], [7.189, 1.341, 1.141], [6.832, 6.935, 9.613], [11.531, 2.134, 5.879], [9.287, 8.798, 9.613], [5.838, 7.965, 3.089], [6.166, 5.98, 6.939], [2.513, 6.287, 1.723], [5.961, 3.551, 11.66], [2.371, 1.701, 11.287], [5.234, 3.084, 6.922], [1.551, 11.596, 10.707], [10.462, 9.954, 0.48], [11.836, 0.269, 9.151], [7.71, 1.948, 4.575], [2.438, 0.845, 3.284], [1.489, 3.49, 6.038], [8.432, 3.08, 2.626], [3.997, 2.034, 0.971], [2.244, 2.951, 9.296], [1.323, 8.26, 6.649], [5.262, 10.413, 11.417], [3.222, 11.118, 4.638], [6.195, 1.936, 9.289], [0.241, 0.007, 6.843], [5.471, 2.478, 4.734], [11.834, 2.676, 9.109], [3.868, 4.373, 1.532], [8.137, 11.766, 3.302], [4.96, 0.022, 8.729], [8.3, 11.6, 7.454], [9.754, 11.121, 9.27], [10.19, 3.146, 7.481], [0.385, 11.772, 2.625], [0.873, 10.518, 0.719], [0.876, 5.772, 6.931], [11.629, 6.392, 11.546], [6.975, 9.162, 10.234], [8.04, 10.563, 5.35], [10.215, 0.801, 2.577], [9.377, 4.43, 10.58], [9.727, 7.848, 11.687], [3.014, 9.64, 7.706], [9.47, 8.796, 5.88], [5.027, 6.407, 11.582], [3.061, 2.14, 7.293], [6.476, 10.298, 8.28], [3.468, 10.561, 9.817], [8.375, 5.556, 2.245], [9.09, 11.713, 11.494], [11.586, 4.118, 10.91], [8.935, 9.631, 2.238], [4.713, 4.673, 9.225], [10.501, 6.343, 3.009], [5.111, 9.044, 6.773], [10.657, 2.863, 3.724], [0.286, 5.81, 1.718], [0.462, 3.593, 2.384], [8.148, 1.925, 6.962], [0.447, 2.521, 0.342], [3.077, 7.62, 11.863], [2.205, 5.99, 8.789], [11.552, 9.844, 6.212], [10.538, 5.48, 7.071], [8.042, 5.83, 4.506], [5.878, 9.749, 4.675], [2.194, 3.128, 3.868], [1.325, 7.44, 10.365], [5.042, 11.57, 2.35], [4.284, 4.171, 3.756], [10.174, 4.99, 4.827], [10.287, 8.5, 3.715], [3.482, 7.987, 2.963], [2.567, 11.832, 6.76], [2.2, 8.977, 4.597], [0.175, 9.835, 3.919], [3.113, 9.497, 1.223]]}}, "structure_relaxed_by_dft": {"cubic_cell_side_angstrom": 11.986, "positions_angstrom": {"H": [[8.485, 3.535, 9.984], [7.714, 6.239, 10.54], [8.847, 5.149, 11.891], [6.193, 7.205, 0.098], [9.422, 2.6, 0.156], [7.4, 1.585, 10.141], [5.979, 6.685, 3.812], [3.352, 6.766, 8.215], [0.866, 8.78, 9.802], [8.092, 7.253, 4.754], [4.814, 0.241, 7.281], [4.16, 5.377, 4.639], [7.087, 4.206, 5.755], [7.377, 3.879, 11.802], [4.533, 1.28, 4.776], [6.014, 11.726, 11.298], [9.546, 5.606, 9.583], [4.287, 7.024, 6.129]], "N": [[5.15, 4.685, 7.554], [4.816, 10.926, 3.942], [3.829, 0.85, 2.188], [7.373, 6.592, 7.968], [5.153, 7.301, 6.594], [5.016, 4.878, 0.333], [6.637, 2.391, 7.707], [5.28, 6.122, 9.881], [5.712, 2.126, 0.555], [6.685, 0.118, 2.269], [6.868, 5.184, 5.569], [5.455, 3.326, 10.026], [2.953, 4.547, 9.431], [4.629, 10.439, 1.062]], "Si": [[8.989, 7.251, 7.667], [10.362, 1.445, 0.326], [7.779, 7.719, 1.366], [7.172, 1.357, 1.173], [6.799, 6.899, 9.579], [11.534, 2.133, 5.912], [9.291, 8.747, 9.57], [5.875, 7.969, 3.066], [6.146, 5.957, 6.911], [2.519, 6.295, 1.735], [5.958, 3.593, 11.651], [2.364, 1.706, 11.284], [5.22, 3.06, 6.917], [1.578, 11.582, 10.718], [10.53, 9.859, 0.479], [11.854, 0.255, 9.181], [7.658, 1.915, 4.601], [2.43, 0.838, 3.286], [1.496, 3.493, 6.066], [8.418, 3.046, 2.691], [3.992, 2.041, 0.964], [2.221, 2.938, 9.297], [1.342, 8.287, 6.645], [5.313, 10.412, 11.436], [3.21, 11.114, 4.644], [6.213, 1.934, 9.314], [0.229, 0.007, 6.85], [5.438, 2.457, 4.725], [11.829, 2.649, 9.135], [3.861, 4.375, 1.549], [8.146, 11.768, 3.338], [4.999, 0.018, 8.759], [8.342, 11.603, 7.429], [9.782, 11.071, 9.236], [10.18, 3.135, 7.518], [0.376, 11.801, 2.615], [0.892, 10.521, 0.722], [0.867, 5.767, 6.936], [11.683, 6.353, 11.543], [6.971, 9.127, 10.18], [8.056, 10.553, 5.347], [10.188, 0.807, 2.567], [9.369, 4.548, 10.616], [9.791, 7.8, 11.622], [3.044, 9.645, 7.722], [9.466, 8.778, 5.884], [4.972, 6.418, 11.554], [3.061, 2.122, 7.316], [6.513, 10.312, 8.258], [3.511, 10.57, 9.838], [8.424, 5.501, 2.224], [9.22, 11.639, 11.482], [11.565, 4.091, 10.947], [8.937, 9.7, 2.195], [4.684, 4.658, 9.208], [10.512, 6.347, 3.022], [5.139, 9.041, 6.774], [10.691, 2.886, 3.786], [0.298, 5.816, 1.736], [0.472, 3.591, 2.412], [8.144, 1.943, 6.967], [0.446, 2.509, 0.375], [3.033, 7.636, 11.868], [2.212, 5.994, 8.769], [11.539, 9.848, 6.202], [10.536, 5.445, 7.116], [8.058, 5.78, 4.49], [5.9, 9.748, 4.673], [2.196, 3.124, 3.888], [1.323, 7.461, 10.329], [5.039, 11.571, 2.36], [4.282, 4.179, 3.765], [10.194, 5.004, 4.861], [10.245, 8.52, 3.689], [3.512, 7.998, 2.96], [2.558, 11.831, 6.757], [2.191, 8.979, 4.576], [0.155, 9.831, 3.896], [3.109, 9.505, 1.234]]}}, "run_times": ["melt and quenches on learned NEPs in LAMMPS, and an anneal on PET-MAD-S 1.6, 6 runs (110 to 116 atoms): 2,909 to 6,632 s each on 4 vCPUs (AMD EPYC, Intel Xeon).", "r²SCAN+rVV10 relaxation in VASP, 6 runs (110 to 116 atoms): 461 to 898 s each on 16 vCPUs (AMD EPYC, Intel Xeon).", "r²SCAN response to a field in VASP, 4 runs (110 to 116 atoms): 769 to 3,174 s each on 16 vCPUs (AMD EPYC, Intel Xeon).", "r²SCAN+rVV10 force constants in VASP, 4 runs (110 to 116 atoms): 926 to 1,084 s each on 16 vCPUs (AMD EPYC).", "r²SCAN+rVV10 elastic constants in VASP, 6 runs (110 to 116 atoms): 1,060 to 3,581 s each on 16 vCPUs (AMD EPYC).", "HSE06 levels in VASP, 4 runs (110 to 116 atoms): 128 to 179 s each on 16 vCPUs (AMD EPYC, Intel Xeon).", "r²SCAN optical spectrum in VASP, 4 runs (110 to 116 atoms): 423 to 787 s each on 16 vCPUs (AMD EPYC, Intel Xeon).", "r²SCAN response to a field in VASP (again, by damped steps, as the Born charges had missed their sum rule) (110 atoms): 7,096 s on 16 vCPUs (AMD EPYC)."]}